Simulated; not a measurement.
{"conductor": "Mo (bcc)", "boundary": "Σ41 (443)[1-10] symmetric tilt boundary", "disorientation_deg": 55.9, "series": ["The resistance of grain boundaries in Mo (bcc): symmetric tilt about [1-10]", "The resistance of the Σ41 (443)[1-10] symmetric tilt boundary in cubic conductors"], "method": "Landauer transmission at zero bias between two semi-infinite perfect crystals, from plane-wave PAW DFT in our DFT code, in r²SCAN, PBEsol and LAK (the meta-GGA of Lebeda, Aschebrock and Kümmel), all on one structure. The junction's potential comes from a slab of 198 atoms, with about 15 Å or more of each crystal, k-points that span 38 Å or more, a Gaussian smearing of 0.1 eV and no search for lower electronic states. Each crystal's potential comes from a bulk run of its own. The plane waves fade out smoothly around 450 eV in r²SCAN, 300 eV in PBEsol and 570 eV in LAK. The conductance per area, G, is averaged over the electrons' energies at 300 K, with the atoms at rest, and is summed over 295 inequivalent k-points in r²SCAN, which the program refined. With G₁ and G₂ the perfect crystals' ballistic conductances, the specific resistance is 1/G − (1/G₁ + 1/G₂)/2, a formula that takes the arriving electrons' directions to be randomised. 1 fΩ m² is 10⁻¹⁵ Ω m². In r²SCAN, PBEsol and LAK we left out the program's second self-consistent run, at 300 K and on refined k-points.", "structure_found_by": "The clean boundary is flat, ordered and at 0 K. 2,534 trials on interatomic potentials, ranked by the learned potential PET-MAD, proposed its forms. r²SCAN relaxed the best in a periodic bicrystal, whose boundaries are about 13 Å apart, and this is the lowest that ended soundly, or the simplest that ties with it. It was then set between two perfect crystals at r²SCAN's lattice, which were held at the offset of that bicrystal's grains, and r²SCAN relaxed the 19 Å between them again, in a slab with about 7 Å or more of each.", "tests": "On 15 ordered grain boundaries in 11 conductors, 25 Å of each crystal in the slab changed the resistance by at most 0.5%. Relaxing a region about 10 Å thicker around each of those boundaries changed its resistance by at most 2%. As a second code, SIESTA with TBtrans repeated 200 of our smaller ordered boundaries in PBEsol, on the same structures and by the same formula. Of those, 95 had a guest, and 183 were drawn at random. It gave no result on 2 more. Our DFT code's whole resistance differed from SIESTA's by a median 1.3%, and by at most 20%.", "lab_check": "This method missed its lab check. As a share of what measured polycrystals show for each boundary crossed, which is itself uncertain by up to twofold, the median resistance of clean coincidence boundaries was about 90% in Al, 20% in Cu and 20% in Ni. Against less certain measurements it was about 50% in Au and 80% in Mo. Aluminium's coherent twin resisted 9 times as much as in its one measurement, in each of two programs. Earlier studies by this method missed too, as real boundaries in bulk metals resisted more than the calculated ones.", "doubts": ["Some of these results are doubtful; see the notes after them."], "results": {"r²SCAN": {"specific_resistance_fOhm_m2": 0.903, "conductance_per_fOhm_m2": 0.5776, "perfect_crystal's_ballistic_conductance_per_fOhm_m2": 1.21, "percent_of_channels_reflected": 52.1, "program's_estimate_of_the_k_sum's_error_in_the_conductance_percent": 1.0}, "PBEsol": {"specific_resistance_fOhm_m2": 0.859, "conductance_per_fOhm_m2": 0.6026, "perfect_crystal's_ballistic_conductance_per_fOhm_m2": 1.25, "percent_of_channels_reflected": 51.7, "program's_estimate_of_the_k_sum's_error_in_the_conductance_percent": 0.9}, "LAK": {"specific_resistance_fOhm_m2": 0.962, "conductance_per_fOhm_m2": 0.5479, "perfect_crystal's_ballistic_conductance_per_fOhm_m2": 1.16, "percent_of_channels_reflected": 52.7, "program's_estimate_of_the_k_sum's_error_in_the_conductance_percent": 1.0}}, "range_across_methods_as_percent_of_their_mean": 11.4, "resistivity_that_one_such_boundary_across_a_line_every_10_nm_would_add_uOhm_cm": {"r²SCAN": 9.03, "PBEsol": 8.59, "LAK": 9.62}, "copper_calculated_likewise": {"boundary": "Σ5 (210)[001] symmetric tilt boundary", "specific_resistance_fOhm_m2": {"r²SCAN": 0.142, "PBEsol": 0.14, "LAK": 0.146}, "this_boundary's_over_that": {"r²SCAN": 6.4, "PBEsol": 6.1, "LAK": 6.6}}, "the_boundary": {"about": "In r²SCAN, for the clean boundary in the periodic bicrystal. A bond joins atoms within 3.8 Å. An atom is disturbed if its neighbours lie, as a root mean square, over a tenth of the shortest bond from their places in either grain.", "lattice_constants_A": [3.151, 3.151, 3.151], "energy_J_m2": 2.132, "excess_volume_A3_per_A2": 0.25, "repeat's_area_A2": 63.6, "the_boundary's_plane_is": "no mirror or glide plane", "disturbed_atoms_per_nm2": 29.9, "net_bonds_missing_per_nm2": 11.0, "shortest_distances_A": {"bicrystal": {"Mo–Mo": 2.38}, "bulk": {"Mo–Mo": 2.73}}}, "its_electrons": {"method": "r²SCAN", "percent_reflected_at_0.15_eV_below_the_Fermi_level_at_it_and_0.15_eV_above": [51, 52, 53], "least_and_most_Bader_charge_e": {"between_the_crystals": {"Mo": [-0.21, 0.14]}, "in_the_lower_crystal": {"Mo": 0.01}}}, "structure": {"repeat_in_the_plane_A": [[4.4559, 0.0, 0.0], [2.2279, 14.2657, 0.0]], "lower_crystal": {"fills_the_heights_below_A": 3.526, "vectors_A": [[-4.4559, 0.0, 0.0], [-2.2279, -14.2657, 0.0], [0.0, -5.2192, 0.246]], "atoms_A": [["Mo", 5.57, 9.841, 6.602]]}, "atoms_between_A": [["Mo", 3.342, 1.13, 3.644], ["Mo", 5.57, 10.188, 3.912], ["Mo", 1.114, 4.974, 4.144], ["Mo", 3.342, 14.005, 4.39], ["Mo", 3.342, 8.807, 4.652], ["Mo", 3.342, 3.578, 4.858], ["Mo", 5.57, 12.62, 5.134], ["Mo", 5.57, 7.423, 5.38], ["Mo", 1.114, 2.173, 5.59], ["Mo", 3.342, 11.232, 5.889], ["Mo", 3.342, 6.03, 6.105], ["Mo", 3.342, 0.782, 6.34], ["Mo", 5.57, 9.858, 6.625], ["Mo", 1.114, 4.635, 6.811], ["Mo", 3.342, 13.642, 7.104], ["Mo", 3.342, 8.474, 7.377], ["Mo", 3.342, 3.23, 7.541], ["Mo", 5.57, 12.27, 7.875], ["Mo", 1.114, 7.088, 8.08], ["Mo", 1.114, 1.818, 8.234], ["Mo", 3.342, 10.883, 8.632], ["Mo", 3.342, 5.684, 8.802], ["Mo", 3.342, 0.41, 9.055], ["Mo", 5.57, 9.514, 9.375], ["Mo", 1.114, 4.296, 9.467], ["Mo", 3.342, 13.283, 9.887], ["Mo", 3.342, 8.097, 10.098], ["Mo", 3.342, 2.881, 10.204], ["Mo", 5.57, 11.898, 10.595], ["Mo", 1.114, 1.529, 10.742], ["Mo", 1.114, 6.718, 10.764], ["Mo", 3.342, 10.563, 11.472], ["Mo", 3.342, 5.269, 11.511], ["Mo", 5.57, 14.18, 11.913], ["Mo", 5.57, 9.082, 11.997], ["Mo", 1.114, 3.871, 11.999], ["Mo", 3.342, 7.679, 12.945], ["Mo", 1.114, 0.998, 13.062], ["Mo", 5.57, 11.518, 13.225], ["Mo", 1.114, 6.279, 13.287], ["Mo", 3.342, 2.464, 13.449], ["Mo", 3.342, 12.749, 13.875], ["Mo", 1.114, 3.726, 14.471], ["Mo", 5.57, 8.952, 14.559], ["Mo", 5.57, 14.163, 14.759], ["Mo", 3.342, 5.198, 14.941], ["Mo", 3.342, 10.304, 15.06], ["Mo", 1.114, 1.285, 15.546], ["Mo", 1.114, 6.544, 15.791], ["Mo", 5.57, 11.73, 15.892], ["Mo", 3.342, 2.69, 16.256], ["Mo", 3.342, 7.937, 16.419], ["Mo", 3.342, 13.081, 16.664], ["Mo", 1.114, 4.086, 17.0], ["Mo", 5.57, 9.323, 17.153], ["Mo", 3.342, 0.233, 17.436], ["Mo", 3.342, 5.487, 17.697], ["Mo", 3.342, 10.694, 17.876], ["Mo", 1.114, 1.619, 18.203], ["Mo", 1.114, 6.878, 18.424], ["Mo", 5.57, 12.078, 18.648], ["Mo", 3.342, 3.037, 18.931], ["Mo", 3.342, 8.271, 19.145], ["Mo", 3.342, 13.458, 19.399], ["Mo", 1.114, 4.433, 19.671], ["Mo", 5.57, 9.656, 19.877], ["Mo", 3.342, 0.589, 20.151], ["Mo", 3.342, 5.832, 20.386], ["Mo", 3.342, 11.033, 20.628], ["Mo", 1.114, 1.982, 20.884], ["Mo", 5.57, 7.221, 21.124], ["Mo", 5.57, 12.422, 21.36], ["Mo", 3.342, 3.382, 21.62], ["Mo", 3.342, 8.609, 21.852], ["Mo", 3.342, 13.81, 22.103], ["Mo", 1.114, 4.77, 22.349]], "upper_crystal": {"fills_the_heights_above_A": 22.477, "vectors_A": [[4.4559, 0.0, 0.0], [2.2279, 14.2657, 0.0], [0.0, 5.2192, 0.246]], "atoms_A": [["Mo", 1.114, 4.425, 19.648]]}}, "notes_on_the_results": {"doubts": ["In the transmission's longer slab r²SCAN leaves a force of 0.14 eV/Å on a relaxed atom."]}, "run_times": ["r²SCAN relaxation between two leads, in our DFT code (132 atoms): 14 s on one H200.", "r²SCAN transmission in our DFT code (198 atoms): 2,743 s on 32 vCPUs (AMD EPYC).", "PBEsol transmission in our DFT code (198 atoms): 6,253 s on 32 vCPUs (Intel Xeon).", "LAK transmission in our DFT code (198 atoms): 5,271 s on 32 vCPUs (AMD EPYC)."]}